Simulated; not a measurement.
{"formula": "Sc2IrGe", "space_group": "P2_1/m", "property": "plasma frequency and Fermi velocity", "method": {"name": "r²SCAN", "program": "The DFT code and BoltzTraP2 26.3.1", "known_error": "In our tests on 28 metals, its plasma frequencies missed the measured ones by 13% in the median and were mostly too high, most of all in the magnets Fe and FeSn, at 1.7 and 2.6 times the measured."}, "notes": ["BoltzTraP2 interpolated the bands from 396 irreducible k-points. The sums over the Fermi surface are at 300 K, without spin–orbit coupling. The plasma frequency is Drude's, unscreened. All electrons are taken to have one mean free path λ, which isn't calculated. Correlations that make electrons heavier are left out."], "values": {"plasma_frequency_eV": 3.69, "rms_fermi_velocity_1e5_m_per_s": 4.37, "resistivity_times_mean_free_path_1e-16_ohm_m2": 18.0, "lowest_plasma_frequency_eV": 1.86, "highest_plasma_frequency_eV": 5.7, "resistivity_times_mean_free_path_along_best_axis_1e-16_ohm_m2": 8.34, "resistivity_times_mean_free_path_along_worst_axis_1e-16_ohm_m2": 47.0}, "structure": {"cell": {"a": 5.455, "b": 4.329, "c": 6.671, "beta": 110.73}, "sites": [["Sc", "2e", 0.1848, 0.25, 0.43], ["Sc", "2e", 0.2314, 0.25, 0.9121], ["Ir", "2e", 0.645, 0.25, 0.296], ["Ge", "2e", 0.6733, 0.25, 0.7829]], "relaxed_in": "r²SCAN", "starting_structure": "a calculated one from the Alexandria database"}, "ground_state": {"method": "r²SCAN", "program": "dft", "energy_above_hull_meV_per_atom": 72, "magnetic_order": "none"}, "notes_on_the_results": {"notes": ["The plasma frequency is 5.70 eV along c, 2.20 along b and 1.86 normal to the bc plane, with a root mean square of 3.69. On their own k-mesh, these sums have 0.50 states per eV and atom at the Fermi level.", "The resistivity times λ is 8.34 × 10⁻¹⁶ Ω m² along c, 39.2 along b and 47.0 normal to the bc plane, with a harmonic mean of 18.0."]}, "run_times": {"this_property": ["r²SCAN single point with band energies, 3 runs (8 atoms, 294 k-points): from 11 s (bands at 144 k-points) to 15 s (bands at 320 k-points) on 16 vCPUs (AMD EPYC), summing to 39 s.", "BoltzTraP2, band interpolation and Boltzmann transport, 2 runs (8 atoms, 4 bands): 5 s (144 irreducible k-points) and 5 s (396 irreducible k-points) on 4 vCPUs (AMD EPYC).", "Together these used 11 vCPU-minutes."]}}